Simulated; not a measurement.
{"formula": "Sr3ScIrO6", "space_group": "R-3c", "property": "Seebeck coefficient against doping and temperature", "of": {"carriers": "electrons"}, "method": {"name": "Boltzmann equation at a constant relaxation time, on r²SCAN's bands with spin–orbit coupling", "program": "The DFT code and BoltzTraP2 26.3.1", "known_error": "In our only tests with gaps over 1 eV in r²SCAN, on three oxides and TiCoSb, whose gaps reach 2.2 eV, it fell short of all 14 measured coefficients, typically by a third."}, "notes": ["BoltzTraP2 interpolated the bands from 103 k-points that symmetry leaves distinct, and misses further points near the edges by about 1 meV.", "Each mass is that of one parabolic band with as many electrons and the same conductivity or Seebeck coefficient.", "The values without an axis are for grains of all orientations side by side.", "While one sign of carrier conducts, the coefficient depends on how the relaxation time changes with energy, and not on its length. The second set of values has scattering in proportion to the density of states, which in doped crystals missed measurements by more, nearly always falling short, and sometimes had the wrong sign.", "The highest power factor is sought among the dopings of 10¹⁷ to 10²¹ per cm³ that give the coefficient the carriers' own sign, and leave the Fermi level within 0.5 eV of the gap.", "Doping only moves the Fermi level in the static crystal's bands, which is crude at 10²¹ per cm³. Phonon drag and polarons are left out, and whether the crystal can be so doped or so heated isn't calculated.", "The remaining notes are on the crystal's structure and ground state.", "In our tests on compounds of Rh, Ir, Pd, Pt or Au with oxygen or a halogen, the gap in r²SCAN was typically 30 to 50% narrower than HSE06's, which may itself be too wide.", "With spin–orbit coupling a gap in r²SCAN is usually too narrow, so it needn't be nearer the real one than the gap without."], "structure": {"cell": {"a": 9.674, "c": 11.141}, "sites": [["Sr", "18e", 0.3692, 0, 0.25], ["Sc", "6a", 0, 0, 0.25], ["Ir", "6b", 0, 0, 0], ["O", "36f", 0.0198, 0.1731, 0.3799]], "relaxed_in": "r²SCAN", "starting_structure": "a guess, made by putting other elements into another crystal's structure, and relaxing or resizing it with learned potentials"}, "values": {"net_doping_per_cm3": [1e+18, 1e+19, 1e+20, 1e+21], "seebeck_coefficient_microvolt_per_K": {"300 K": [-621, -423, -229, -70], "600 K": [-702, -504, -307, -124], "900 K": [-751, -553, -355, -164]}, "seebeck_coefficient_with_scattering_by_density_of_states_microvolt_per_K": {"300 K": [-581, -383, -188, -15], "600 K": [-650, -452, -254, -64], "900 K": [-698, -499, -301, -107]}, "seebeck_coefficient_by_axis_microvolt_per_K": {"a": {"300 K": [-645, -447, -250, -84], "600 K": [-724, -526, -328, -142], "900 K": [-771, -573, -375, -183]}, "c": {"300 K": [-616, -418, -224, -66], "600 K": [-696, -498, -301, -118], "900 K": [-744, -546, -349, -157]}}, "conductivity_over_relaxation_time_1e18_per_ohm_m_s": {"300 K": [0.018, 0.18, 1.8, 14], "600 K": [0.014, 0.14, 1.3, 10], "900 K": [0.0094, 0.094, 0.92, 7.7]}, "conductivity_over_relaxation_time_by_axis_1e18_per_ohm_m_s": {"a": {"300 K": [0.005, 0.05, 0.52, 4.9], "600 K": [0.0044, 0.044, 0.44, 3.8], "900 K": [0.0034, 0.034, 0.34, 3.0]}, "c": {"300 K": [0.045, 0.45, 4.3, 32], "600 K": [0.032, 0.32, 3.1, 24], "900 K": [0.021, 0.21, 2.1, 17]}}, "fermi_level_above_the_conduction_band_bottom_eV": {"300 K": [-0.13, -0.07, 0.0, 0.11], "600 K": [-0.32, -0.2, -0.07, 0.07], "900 K": [-0.53, -0.35, -0.17, 0.03]}, "conductivity_mass_in_electron_masses": {"300 K": [1.5, 1.5, 1.6, 2.0], "600 K": [2.1, 2.1, 2.1, 2.7], "900 K": [3.0, 3.0, 3.1, 3.7]}, "seebeck_mass_in_electron_masses": {"300 K": [2.7, 2.7, 2.6, 2.4], "600 K": [2.5, 2.5, 2.5, 2.3], "900 K": [2.4, 2.4, 2.4, 2.3]}, "highest_power_factor_over_relaxation_time_1e10_W_per_m_K2_s": {"300 K": 11, "600 K": 18, "900 K": 21}, "doping_at_that_power_factor_per_cm3": {"300 K": 2e+20, "600 K": 5e+20, "900 K": 7e+20}, "seebeck_coefficient_at_that_power_factor_microvolt_per_K": {"300 K": -159, "600 K": -178, "900 K": -188}, "gap_of_these_bands_eV": 2.71}, "ground_state": {"method": "r²SCAN", "program": "dft", "energy_above_hull_meV_per_atom": 0, "magnetic_order": "none"}, "notes_on_the_results": {"notes": ["The bands have a gap of 2.71 eV, against a gap of 2.82 eV without spin–orbit coupling.", "Within 0.3 eV of their bottom, the conduction bands have minima at Γ (one valley) and at a point near k = (0, 0, 0.5) (2 valleys, 0.23 eV higher). Here k is in the reciprocal axes of the conventional cell. Valleys with a barrier of under 15 meV between them count as one."]}, "run_times": {"this_property": ["r²SCAN+SOC single point with band energies, 3 runs (22 atoms, 32 k-points): from 20 s (bands at 23 k-points) to 35 s (bands at 73 k-points) on 16 vCPUs, summing to 80 s.", "BoltzTraP2, band interpolation and Boltzmann transport (22 atoms, 16 bands, 103 irreducible k-points): 5 s on 4 vCPUs (AMD EPYC).", "BoltzTraP2, band interpolation and search for valleys (22 atoms, 16 bands, 103 irreducible k-points): 3 s on 4 vCPUs (AMD EPYC).", "Together these used 22 vCPU-minutes."]}}